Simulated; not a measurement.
{"formula": "SnF2", "space_group": "P4_12_12", "property": "Seebeck coefficient against doping and temperature", "of": {"carriers": "electrons"}, "method": {"name": "Boltzmann equation at a constant relaxation time, on HSE06's bands with spin–orbit coupling, as our own script fitted them to its levels and r²SCAN's", "program": "The DFT code and BoltzTraP2 26.3.1", "known_error": "In our only tests with gaps over 1 eV in r²SCAN, on three oxides and TiCoSb, whose gaps reach 2.2 eV, it fell short of all 14 measured coefficients, typically by a third. Our checks add no k-points between the lines that a note describes, so a value can occasionally be off by several times what they show, above all where many bands cross near an edge, as in a supercell."}, "notes": ["Each mass is that of one parabolic band with as many electrons and the same conductivity or Seebeck coefficient.", "The values without an axis are for grains of all orientations side by side.", "While one sign of carrier conducts, the coefficient depends on how the relaxation time changes with energy, and not on its length. The second set of values has scattering in proportion to the density of states, which in doped crystals missed measurements by more, nearly always falling short, and sometimes had the wrong sign.", "Doping only moves the Fermi level in the static crystal's bands, which is crude at 10²¹ per cm³. Phonon drag and polarons are left out, and whether the crystal can be so doped or so heated isn't calculated.", "The remaining notes are on the crystal's structure and ground state.", "A real form can lie above another if it is made at high pressure or temperature. DFT can also misrank two forms, as r²SCAN puts rutile above anatase, and hcp Co above bcc.", "The gap of a halide in r²SCAN is typically 25 to 35% too narrow, by our tests."], "caution": "Some of these results are doubtful; see the notes after them.", "structure": {"cell": {"a": 5.056, "c": 8.594}, "sites": [["Sn", "4a", 0.0024, 0.0024, 0], ["F", "8b", 0.1349, 0.2789, 0.6569]], "relaxed_in": "r²SCAN", "starting_structure": "a calculated one from the Materials Project"}, "values": {"net_doping_per_cm3": [1e+18, 1e+19, 1e+20, 1e+21], "seebeck_coefficient_microvolt_per_K": {"300 K": [-536, -339, -157, -58], "600 K": [-640, -442, -252, -108], "900 K": [-707, -509, -315, -148]}, "seebeck_coefficient_with_scattering_by_density_of_states_microvolt_per_K": {"300 K": [-487, -290, -110, -2], "600 K": [-568, -370, -178, -33], "900 K": [-625, -427, -232, -71]}, "seebeck_coefficient_by_axis_microvolt_per_K": {"a": {"300 K": [-534, -337, -154, -49], "600 K": [-631, -433, -242, -93], "900 K": [-693, -495, -301, -133]}, "c": {"300 K": [-539, -342, -162, -70], "600 K": [-654, -457, -268, -126], "900 K": [-727, -529, -335, -165]}}, "conductivity_over_relaxation_time_1e18_per_ohm_m_s": {"300 K": [0.036, 0.36, 3.6, 28], "600 K": [0.033, 0.33, 3.2, 26], "900 K": [0.028, 0.28, 2.8, 24]}, "conductivity_over_relaxation_time_by_axis_1e18_per_ohm_m_s": {"a": {"300 K": [0.035, 0.35, 3.4, 25], "600 K": [0.031, 0.31, 3.0, 22], "900 K": [0.025, 0.25, 2.4, 19]}, "c": {"300 K": [0.039, 0.39, 3.9, 36], "600 K": [0.037, 0.37, 3.7, 34], "900 K": [0.035, 0.35, 3.5, 33]}}, "fermi_level_above_the_conduction_band_bottom_eV": {"300 K": [-0.1, -0.04, 0.04, 0.21], "600 K": [-0.25, -0.13, 0.0, 0.19], "900 K": [-0.44, -0.26, -0.08, 0.15]}, "conductivity_mass_in_electron_masses": {"300 K": [0.78, 0.78, 0.79, 1.0], "600 K": [0.86, 0.86, 0.88, 1.1], "900 K": [0.99, 0.99, 1.0, 1.2]}, "seebeck_mass_in_electron_masses": {"300 K": [1.4, 1.4, 1.4, 2.0], "600 K": [1.6, 1.6, 1.6, 2.0], "900 K": [1.7, 1.8, 1.8, 2.0]}, "highest_power_factor_over_relaxation_time_1e10_W_per_m_K2_s": {"300 K": 9.6, "600 K": 30, "900 K": 52}, "doping_at_that_power_factor_per_cm3": {"300 K": 8e+20, "600 K": 8e+20, "900 K": 1e+21}, "seebeck_coefficient_at_that_power_factor_microvolt_per_K": {"300 K": -64, "600 K": -117, "900 K": -148}, "with_a_coefficient_of_at_least_100_microvolt_per_K": {"highest_power_factor_over_relaxation_time_1e10_W_per_m_K2_s": {"300 K": 9.1}, "doping_at_that_power_factor_per_cm3": {"300 K": 2e+20}, "seebeck_coefficient_at_that_power_factor_microvolt_per_K": {"300 K": -121}}, "gap_of_these_bands_eV": 4.18}, "ground_state": {"method": "r²SCAN", "program": "dft", "energy_above_hull_meV_per_atom": 8, "magnetic_order": "none"}, "notes_on_the_results": {"notes": ["The bands are r²SCAN's, corrected by a fit to HSE06's own levels at 37 k-points. Near the edges the fit misses a point that is left out of it by about 1 meV, on average.", "The bands have a gap of 4.18 eV, against a gap of 3.64 eV in r²SCAN with spin–orbit coupling.", "Within 0.3 eV of their bottom, the conduction bands have minima at M (one valley, shared by 2 bands) and at a point near k = (0.42, 0, 0) (4 valleys, in one spin–orbit branch, 0.16 eV higher). Here k is in the reciprocal axes of the conventional cell. Valleys with a barrier of under 15 meV between them count as one. Where the coupling parts the spins, a valley that is named for a point may lie beside it. Where two bands cross, the interpolation can make the crossing look like a valley.", "The sums count the calculated bands' states within 1.2 eV of the band edges, with BoltzTraP2's limit on the Fermi function's argument (fd._FD_XMAX) set to 60. For the second set, our script finds the mean squared velocity at each energy in bins of 0.005 meV, on up to eight randomly shifted k-meshes.", "BoltzTraP2 interpolated the bands from 398 k-points that symmetry leaves distinct, and misses further points near the edges by about 3 meV. The crystal's lattice planes lie up to 8.6 Å apart, so each k-point near a band edge was put on a line of 12 across the zone, at right angles to those planes. As a check, the sums were repeated with lines of half as many, and with a Fourier series that is smoother from one line to the next, each time with other random shifts. That changes the given tables of Seebeck coefficients and conductivities by 4% or less, with a coefficient's size taken as at least 86 μV/K and at most 500.", "The highest power factor is sought among the dopings of 10¹⁷ to 10²¹ per cm³ that give the coefficient the carriers' own sign, and leave the Fermi level within 0.5 eV of the gap. At 900 K it is still rising at one of those limits. At 300 K its coefficient is under 100 μV/K in size, so the carriers' own conduction of heat would leave a poor thermoelectric.", "The remaining notes are on the crystal's structure and ground state.", "The crystal lies 8 meV per atom above another structure of this formula, one from our own calculations in space group Pbcn."]}, "run_times": {"this_property": ["r²SCAN+SOC single point with band energies, 4 runs (12 atoms, 75 k-points): from 13 s (bands at 30 k-points) to 36 s (bands at 120 k-points) on 16 vCPUs (AMD EPYC), summing to 79 s.", "Gaussian-process model of a hybrid's correction to the bands, 3 runs: 2 s each on 4 vCPUs (AMD EPYC), summing to 6 s.", "HSE06+SOC single point with band energies, 2 runs (12 atoms, 18 k-points, light settings): 1.8 min (bands at 13 k-points) and 2.3 min (bands at 18 k-points) on 16 vCPUs (AMD EPYC).", "r²SCAN+SOC single point with band energies, 3 runs (12 atoms, 75 k-points, bands at 86 k-points): 62 to 63 s each on 16 vCPUs (Intel Xeon), summing to 3.1 min.", "BoltzTraP2, band interpolation and Boltzmann transport, 3 runs (12 atoms, 16 bands): from 21 s (251 irreducible k-points) to 25 s (398 irreducible k-points) on 4 vCPUs (AMD EPYC), summing to 69 s.", "BoltzTraP2, band interpolation and search for valleys (12 atoms, 16 bands, 146 irreducible k-points): 2 s on 4 vCPUs (AMD EPYC).", "Together these used 2.4 vCPU-hours."]}}